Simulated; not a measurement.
{"formula": "Zr4MnBi2", "space_group": "I4/mcm", "property": "pair of antisites", "of": {"defect": "Bi and Zr on each other's sites", "charge": 0}, "method": {"name": "r²SCAN supercell, relaxed in a fixed cell", "program": "dft", "known_error": "It wasn't checked against measurement; in our tests larger cells changed it by up to 0.52 eV, and may change it by more where the two atoms aren't neighbours or leave their sites."}, "notes": ["Two nearby atoms of unlike elements, from among Bi, Mn and Zr, were exchanged in an antiferromagnetic supercell of 56 atoms that repeats every 10.7 Å, and all atoms were relaxed in the fixed cell.", "The values leave out spin–orbit coupling.", "The remaining notes are on the crystal's structure and ground state.", "r²SCAN can give a metal moments that are too large, or that the real one lacks, and can choose the wrong order."], "values": {"energy_to_exchange_two_nearby_atoms_eV": 2.7}, "structure": {"cell": {"a": 11.17, "c": 5.363}, "sites": [["Zr", "16k", 0.0816, 0.1988, 0], ["Mn", "4a", 0, 0, 0.25], ["Bi", "8h", 0.1419, 0.6419, 0]], "relaxed_in": "r²SCAN", "starting_structure": "a calculated one, made by putting other elements into a structure from the Materials Project or the Crystallography Open Database and relaxing it with the learned potential PET-OMat"}, "ground_state": {"method": "r²SCAN", "program": "dft", "energy_above_hull_meV_per_atom": 0, "magnetic_order": "antiferromagnetic"}, "notes_on_the_results": {"notes": ["The cheapest pair is Bi–Zr (3.15 Å), whose exchange takes 2.70 eV.", "The mean distance to the atoms that were nearest to each site goes from 3.20 to 3.50 Å with Zr on Bi's site (7 Zr and 1 Bi, which end at 3.02 to 3.73 Å) and from 2.85 to 3.07 Å with Bi on Zr's site (2 Mn and 1 Bi, which end at 2.78 to 3.64 Å). Those atoms are each site's nearest before the swap, and needn't be so afterwards. The distances that shorten by 0.4 Å or more, to under 3.6 Å, are 1 Bi–Zr from 4.48 to 3.39 Å and 2 Bi–Zr from 4.15 to 3.56 Å. One Zr atom moves by 1.0 Å.", "The exchanged atoms' moments: Zr +0.6 μB, against −0.3 on its own site. Each is counted in a sphere whose size follows the atom's shortest bond, so part of a change can come from that. It has a net moment of 2.59 μB.", "A learned potential (PET-OMat) gave DFT its first guesses, and found no other low minimum by pushing the atoms around this pair, leaving aside any in which it goes back. Also relaxed: Mn–Zr (2.75 Å), 0.04 eV higher; Bi–Zr (3.07 Å), 0.24 eV higher; Bi–Zr (3.29 Å), 0.60 eV higher. Part of that comparison is only on the relaxation's coarser k-points. A further pair was relaxed only with that potential, which can't rule out Bi–Mn (4.51 Å)."]}, "run_times": {"this_property": ["The learned potential PET-OMat, relaxations of a supercell with an antisite pair (56 atoms, 5 defect positions): 49 s on 16 vCPUs (AMD EPYC).", "r²SCAN relaxation in a fixed cell, 6 runs (56 atoms, 3×3×3 k-mesh, spin-polarised): from 3.2 min (4 steps) to 8.7 min (10 steps) on 16 vCPUs (AMD EPYC), summing to 37 min.", "r²SCAN single point, 10 runs (spin-polarised): from 13 s (28 atoms, 54 k-points) to 8.3 min (56 atoms, 108 k-points) on 16 vCPUs (AMD EPYC), summing to 36 min.", "Together these used 20 vCPU-hours.", "Its runs, timed or not, include those on the perfect crystal."]}}